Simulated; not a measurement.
{"formula": "LaAcCuSe4", "space_group": "P2_1/m", "property": "orbital make-up of the electronic states", "method": {"name": "r²SCAN+rVV10, with Löwdin's projections of the states", "program": "our DFT code", "known_error": "In our tests on 61 crystals, our DFT code and VASP agreed within 0.05 eV on a centre and 1 point on a share nine times in ten, but another choice of orbitals often changes a share by 10 to 60% of itself, and typically moves a centre by 0.1 eV, or by 0.3 for an early metal's d and 0.7 for a metal's p."}, "notes": ["Our DFT code projects the states on free atoms' orbitals, made orthogonal by Löwdin's method, and our own script averages over energy, so counts and shares are approximate.", "A shell's centre is the mean energy of the middle 80% of its filled states, over all its element's atoms, and its marks are the means around their 10% and 90% points. Its count includes its share of the bonds, so a formally empty shell has one too.", "Energies are from the Fermi level, and states are counted down to −12 eV, or −17 for La 5d, Ac 6d and Se 4p. A shell may have gaps between its marks, so its centre is a mean and needn't be a level. Weight in a distant band can pull a mark far out, and the centre too.", "Densities of states are of both spins, and are converged to about 5%, except beside narrow peaks and in dips. Those at the Fermi level are averaged over about 0.1 eV, so beside a steep edge they take in its tail.", "The rest of the states lies in shells that aren't named, such as most elements' outer s, or in no orbital, as between the atoms. Most metals' empty p shells aren't projected on, so their neighbours' counts and shares take in part of that weight.", "The d shells of La and Ac are wide enough to take in part of the neighbours' states, so their weight in the filled states and at the Fermi level can be too high.", "The f shell of La is empty in the free atom, so its count is mixed in from other states, and its weight in the filled states and at the Fermi level depends much on the projection.", "The f shell of Ac is empty in the free atom, so its count is mixed in from other states, and its weight in the filled states and at the Fermi level depends much on the projection.", "These states are calculated without spin–orbit coupling, which would split Se 4p."], "values": {"filled_shells": {"La 5d": {"electrons_per_atom": 1.8, "centre_eV": null, "lower_mark_eV": null, "upper_mark_eV": -1.6}, "La 4f": {"electrons_per_atom": 0.2, "centre_eV": -2.12, "lower_mark_eV": -4.0, "upper_mark_eV": -0.9}, "Cu 3d": {"electrons_per_atom": 9.7, "centre_eV": -2.75, "lower_mark_eV": -4.1, "upper_mark_eV": -1.4}, "Ac 6d": {"electrons_per_atom": 1.8, "centre_eV": null, "lower_mark_eV": null, "upper_mark_eV": -1.8}, "Ac 5f": {"electrons_per_atom": 0.4, "centre_eV": -2.77, "lower_mark_eV": -4.8, "upper_mark_eV": -1.2}, "Se 4p": {"electrons_per_atom": 4.6, "centre_eV": -3.25, "lower_mark_eV": -5.1, "upper_mark_eV": -1.4}}, "states_at_the_fermi_level_per_eV_per_atom": 0.078, "mean_states_per_eV_per_atom_in_ranges_from_the_fermi_level": {"−1.5 to 0 eV": 0.39, "−0.3 to 0 eV": 0.086, "0 to 0.3 eV": 0.079, "0 to 1.5 eV": 0.16}, "shares_at_the_fermi_level_percent": {"Se 4p": 71, "Cu 3d": 13, "La 4f": 3, "La 5d": 2, "Ac 6d": 2, "Ac 5f": 2, "the rest": 7}, "states_at_the_fermi_level_per_eV_per_atom_of_its_element": {"La 5d": 0.013, "La 4f": 0.015, "Cu 3d": 0.069, "Ac 6d": 0.012, "Ac 5f": 0.011, "Se 4p": 0.098}}, "structure": {"cell": {"a": 7.17, "b": 6.043, "c": 8.656, "beta": 107.35}, "sites": [["La", "2e", 0.2377, 0.25, 0.438], ["Cu", "2e", 0.7501, 0.25, 0.3142], ["Ac", "2e", 0.232, 0.25, 0.931], ["Se", "2e", 0.9179, 0.25, 0.5971], ["Se", "2e", 0.9254, 0.25, 0.1169], ["Se", "4f", 0.4871, 0.5098, 0.2507]], "relaxed_in": "r²SCAN+rVV10", "starting_structure": "a calculated one from the Alexandria database"}, "ground_state": {"method": "r²SCAN+rVV10", "program": "our DFT code", "energy_above_hull_meV_per_atom": 0, "magnetic_order": "none"}, "notes_on_the_results": {"notes": ["Part of La 5d lies far down, among the s bands, which pull its lower mark down to −11.7 eV, and can pull its centre too, which comes out at −3.94 eV, so neither is given as a value.", "Part of Ac 6d lies far down, among the s bands, which pull its lower mark down to −13.2 eV, and can pull its centre too, which comes out at −4.74 eV, so neither is given as a value.", "Within 1.5 eV of the Fermi level the density of states, per eV and atom and averaged over about 0.1 eV, is highest (1.18) at −1.40 eV. Within 1.5 eV of the Fermi level it is lowest (0.078) at the Fermi level."]}, "run_times": {"this_property": ["Our DFT code, r²SCAN+rVV10 single point with density of states (14 atoms, 150 k-points, 880-point k-mesh for the density of states): 2.4 min on 16 vCPUs (Intel Xeon)."]}}